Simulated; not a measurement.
{"formula": "Sr3ScP3", "space_group": "P2_1/c", "property": "point defect", "of": {"defect": "Sr on Sc's site"}, "method": {"name": "HSE06 supercell at one k-point, with the atoms held where r²SCAN+rVV10 left them after a search in PBEsol, and corrected for its size", "program": "VASP 6.6.1, with our DFT code for the band gap and the permittivities, and pydefect 0.10.1 for the correction"}, "notes": ["Charges from +3 to −1 were calculated, in a supercell of 56 atoms whose images lie 11.6 Å apart. There, at one mean-value k-point, away from Γ, VASP relaxed 18 defect structures with PBEsol, and then, with r²SCAN+rVV10, the best at each charge that the defect held. A relaxation stops, often at its first step in the second functional, once it is predicted to gain under 4 meV more in the first or 8 meV in the second, and that gain is counted. One that runs out of steps may have up to 50 meV left. The size correction (after Kumagai and Oba) uses a static permittivity of 13.9 to 14.9 by axis.", "VASP then ran HSE06 on six of the defect's structures and on the perfect cell, with the atoms held. Those are the states that were stable in r²SCAN or might become so, and the hybrid hasn't tested any other charge. The valence-band top is the perfect cell's highest level, moved by r²SCAN's step from its k-point to the true top, and the gap of 2.3 eV is HSE06's by our DFT code.", "The remaining notes are on the crystal's structure and ground state.", "The gap in r²SCAN+rVV10 is typically 20 to 30% too narrow, by our tests."], "caution": "The crystal's structure or ground state is in some doubt; see the notes after the results.", "structure": {"cell": {"a": 8.717, "b": 7.664, "c": 12.157, "beta": 96.72}, "sites": [["Sr", "4e", 0.0901, 0.1666, 0.1269], ["Sr", "4e", 0.3125, 0.7356, 0.79], ["Sr", "4e", 0.4008, 0.2336, 0.9201], ["Sc", "4e", 0.1716, 0.5882, 0.0486], ["P", "4e", 0.0842, 0.0584, 0.3644], ["P", "4e", 0.2584, 0.6068, 0.5131], ["P", "4e", 0.3805, 0.0766, 0.6636]], "relaxed_in": "r²SCAN+rVV10", "starting_structure": "a calculated one from the Alexandria database"}, "values": {"host_band_gap_eV": 2.35, "stable_charges": [3, -1], "transition_levels": [{"charges": "+3/-1", "above_valence_band_eV": 0.65, "below_conduction_band_eV": 1.7}]}, "ground_state": {"method": "r²SCAN+rVV10", "program": "our DFT code", "energy_above_hull_meV_per_atom": 33, "magnetic_order": "none"}, "notes_on_the_results": {"notes": ["As the Fermi level rises through the gap, the defect's charge goes from +3 to −1. (+3/−1) lies 0.65 eV above the valence-band top and 1.70 eV below the conduction-band bottom. It takes more than one electron at once (negative U), and there the charge +2 lies 0.41 eV higher, +1 lies 0.81 eV higher and 0 lies 0.28 eV higher.", "Counting from the valence-band top, the study from r²SCAN+rVV10's energies, in the same gap, has (+3/−1) at 0.58 eV.", "At a charge of −1, it has 4 P at 2.77 to 2.85 Å and 1 Sr at 3.30 Å, where Sc had 4 P at 2.50 to 2.59 Å and 1 Sr at 3.33 Å. At a charge of +3, it has 5 P at 2.78 to 3.22 Å and 1 Sr at 3.17 Å, where Sc had 4 P at 2.50 to 2.59 Å (of which 1 P is now 4.12 Å away), and lies 2.8 Å off the site, and one P atom has moved 2.2 Å towards the defect's site, and two P have formed a bond of 2.24 Å.", "At a charge of +3 it has moved so far that it is really an interstitial beside a vacancy. This Sr has no valence electron left to give once the defect's charge is −1, so at +3 the further holes are on the host's atoms. Only the nearest neighbours are listed, so longer bonds may be left out.", "The remaining notes are on the crystal's structure and ground state.", "The crystal lies 33 meV per atom above another structure of this formula, one built by analogy with a form of Sr₃InP₃, in space group Pnma."], "on_the_method": {"known_error": "This sort of defect wasn't checked systematically, but donors' levels deeper than 0.1 eV were 0.3 eV from measured ones on average, and anion vacancies' 0.5 eV."}}, "run_times": {"this_property": ["Our DFT code, r²SCAN single point (28 atoms, 18 k-points): 25 s on 4 vCPUs (Intel Xeon).", "Our DFT code, r²SCAN single point (28 atoms, 48 k-points): 15 s on 16 vCPUs (AMD EPYC).", "Our DFT code, r²SCAN single point with band energies, 4 runs (28 atoms): from 14 s (18 k-points, bands at 24 k-points) to 28 s (18 k-points, bands at 58 k-points) on 16 vCPUs, summing to 77 s.", "Our DFT code, HSE06 single point with band energies (28 atoms, 12 k-points, bands at 3 k-points): 4.4 min on 32 vCPUs (Intel Xeon).", "Our DFT code, r²SCAN DFPT Γ-point phonons, permittivity and Born charges with their ground state (28 atoms, 18 k-points, further k-points of its own for the field's response): 5.0 min on 16 vCPUs (Intel Xeon).", "pydefect, finite-size charge corrections, 30 runs: 1 to 3 s each on 4 vCPUs, summing to 73 s.", "Its runs, timed or not, include those on the perfect crystal, and the semilocal search for the defect's structures."]}}